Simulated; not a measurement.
{"formula": "Cs2ReI2Br4", "space_group": "I4/mmm", "property": "Bader charges", "method": {"name": "r²SCAN+rVV10, with Bader's analysis of the density", "program": "our DFT code", "known_error": "In our tests on over 100 crystals, our DFT code's and VASP's mean charges of an element differed by 0.01 e in the median, and by about 0.3 e at most, in perchlorates, where our DFT code's match a calculation with all the electrons."}, "notes": ["A Bader charge is not an oxidation state: in a salt it's usually smaller, and in an alloy it also counts how the atoms share the space.", "Our own script averages the atoms' charges, and gives any maximum of the density on a bond between two like atoms of a non-metal or metalloid to those atoms.", "The values leave out spin–orbit coupling.", "The remaining notes are on the crystal's structure and ground state.", "Without a U, the gap in r²SCAN+rVV10 of a compound with moments on an open d shell can be several times too narrow.", "With spin–orbit coupling a gap in r²SCAN+rVV10 is usually too narrow, so it needn't be nearer the real one than the gap without.", "The magnetic orders were compared without spin–orbit coupling, which is strong on Re, and can change which is lowest.", "r²SCAN+rVV10 can choose the wrong magnetic order, or give one to a crystal that really has none."], "values": {"mean_charges_e": {"Cs": 0.84, "Re": 1.33, "I": -0.42, "Br": -0.54}, "mean_basin_volumes_Å3": {"Cs": 37.4, "Re": 15.7, "I": 44.6, "Br": 36.3}}, "structure": {"cell": {"a": 7.832, "c": 10.594}, "sites": [["Cs", "4d", 0, 0.5, 0.25], ["Re", "2a", 0, 0, 0], ["I", "4e", 0, 0, 0.2579], ["Br", "8h", 0.228, 0.228, 0]], "relaxed_in": "r²SCAN+rVV10", "starting_structure": "a calculated one, made by putting other elements into a structure from the Materials Project or the Crystallography Open Database and relaxing it with the learned potential PET-OMat"}, "ground_state": {"method": "r²SCAN+rVV10", "program": "our DFT code", "energy_above_hull_meV_per_atom": 8, "magnetic_order": "antiferromagnetic"}, "run_times": {"this_property": ["Our DFT code, r²SCAN+rVV10 single point with Bader charges (18 atoms, 64 k-points, spin-polarised): 26 s on 16 vCPUs (Intel Xeon)."]}}